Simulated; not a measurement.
{"formula": "BaMg5As4", "space_group": "P-3m1", "property": "point defect", "of": {"defect": "interstitial As"}, "method": {"name": "r²SCAN supercell at one k-point, searched from several starting structures in PBEsol, corrected for its size, and set against HSE06's band edges", "program": "VASP 6.6.1, with our DFT code for the band edges and the permittivity, and pydefect 0.10.1 for the correction"}, "notes": ["Charges from +1 to −3 were calculated, in a supercell of 70 atoms whose images lie 11.6 Å apart. There, at one mean-value k-point, away from Γ, VASP relaxed 16 defect structures with PBEsol, and then, with r²SCAN, the best at each charge that the defect held. A relaxation stops, often at its first step in the second functional, once it is predicted to gain under 4 meV more in the first or 8 meV in the second, and that gain is counted. One that runs out of steps may have up to 50 meV left. The size correction (after Kumagai and Oba) uses a static permittivity of 19.5 to 19.7 by axis.", "Each charge's spin was chosen at a k-point that splits degenerate levels, and in PBEsol unless another came close there, so a higher one may be the true one. Only its likeliest places were calculated, so a lower one may have been missed. Only the nearest neighbours are listed, so longer bonds may be left out.", "The remaining notes are on the crystal's structure and ground state.", "The gap in r²SCAN is typically 20 to 30% too narrow, by our tests."], "caution": "Some of these results are doubtful; see the notes after them.", "structure": {"cell": {"a": 4.373, "c": 14.499}, "sites": [["Ba", "1a", 0, 0, 0], ["Mg", "1b", 0, 0, 0.5], ["Mg", "2d", "1/3", "2/3", 0.2051], ["Mg", "2d", "1/3", "2/3", 0.6627], ["As", "2d", "1/3", "2/3", 0.3931], ["As", "2d", "1/3", "2/3", 0.8507]], "relaxed_in": "r²SCAN", "starting_structure": "a calculated one, made by putting other elements into a structure from the Materials Project or the Crystallography Open Database and relaxing it with the learned potential PET-OMat"}, "values": {"host_band_gap_eV": 1.38, "stable_charges": [1, -1], "further_charges_may_be_stable": true, "transition_levels": [{"charges": "+1/-1", "above_valence_band_eV": 0.72, "below_conduction_band_eV": 0.66}], "formation_energy_with_fermi_level_at_valence_band_top_eV": {"+1": 0.96, "0": 1.77, "-1": 2.4}, "formation_energy_with_fermi_level_in_mid_gap_eV": 1.65, "growth_for_these_energies": {"favours_the_defect": "most", "chemical_potentials_from_elements_at_0_K_eV": {"As": -0.06}, "in_equilibrium_with": ["the phases into which the crystal would decompose, in its place", "solid Mg₃As₂ from the Materials Project", "solid MgAs₄ from the Materials Project"]}, "opposite_growth": {"chemical_potentials_from_elements_at_0_K_eV": {"As": -1.98}, "in_equilibrium_with": ["the phases into which the crystal would decompose, in its place", "elemental Mg", "solid Mg₃As₂ from the Materials Project"], "adds_to_formation_energy_eV": 1.92}, "capture_of_a_carrier": {"charge_before": 0, "captures": "electron", "zero_phonon_line_eV": 0.75, "relaxation_energy_eV": 0.41, "mean_phonon_energy_meV": 25, "huang_rhys_factor": 16.7, "classical_barrier_to_nonradiative_capture_eV": 0.07, "emission_peak_if_radiative_eV": null, "emission_width_at_300_K_eV": null}}, "ground_state": {"method": "r²SCAN", "program": "our DFT code", "energy_above_hull_meV_per_atom": 27, "magnetic_order": "none"}, "notes_on_the_results": {"notes": ["Aligned by the mean electrostatic potential, HSE06's valence-band top lies 0.22 eV below r²SCAN's, and its conduction-band bottom 0.05 eV above r²SCAN's, whose gap is 1.12 eV with the supercell's settings. Unless it is said below, a deep level stays put while those edges move, so its depth changes by that edge's shift.", "The level (+1/−1) takes more than one electron at once, but there the charge 0 lies 0.09 eV higher, so near that a negative U isn't shown.", "At a charge of −1, it has 1 As at 2.38 Å and 4 Mg at 2.53 to 2.68 Å, and one As atom has moved 1.1 Å away from it. At a charge of +1, it has 2 As at 2.42 to 2.51 Å and 2 Mg at 2.52 Å, and one Mg atom has moved 0.9 Å away from it.", "These energies put the crystal 27 meV per atom above its competing phases of other formulas, which is within the functional's error, so it is taken as level with them, which narrows the chemical potentials' range or fixes them. From its element at 0 K, whatever else that would form, it costs 0.06 eV less.", "At a charge of 0 the defect can capture an electron from the conduction-band bottom, which frees 0.75 eV. The atoms then move, by 3.6 amu^½ Å in mass-weighted distance, and give 0.41 eV to phonons, so the emission peaks at 0.34 eV. Of that relaxation, 0.09 eV is the correction for the cell's size, mostly for the ions' polarisation beyond it. The motion and its forces are only those within the cell. By the forces that set off that motion, the phonons' mean energy is 25 meV, and so the Huang–Rhys factor is 17. That makes the band 0.24 eV wide at half its height in the cold, and 0.36 eV at 300 K. The two states' parabolas cross 0.07 eV up, which is the classical barrier to capture without light. Any error in HSE06's gap passes into these energies. This capture is at the level (0/−1), 0.63 eV above the valence-band top and 0.75 eV below the conduction-band bottom. That isn't among the levels above, since the state at a charge of 0 misses being stable by 0.09 eV where it comes nearest. In that state, with one unpaired electron and 75% of the atoms' spin on three As, it has 2 As at 2.39 to 2.78 Å and 4 Mg at 2.54 to 2.84 Å, and one As atom has moved 0.9 Å away from it. Stiff modes rule the phonons' mean energy, so the Huang–Rhys factor is a lower bound. By these energies so much of what the capture frees goes to phonons that it would hardly give light, so its peak and width are only for information. In our tests in GaN, this method's emission peaks were 0.15 to 0.9 eV too low.", "With the Fermi level at the valence-band top, the formation energy is 5.53 eV at a charge of −2 and 7.14 eV at −3. By these runs those charges are never stable, and in a larger cell the defect may not keep them."], "on_the_method": {"known_error": "This sort of defect wasn't checked systematically, but donors' levels deeper than 0.1 eV were 0.4 eV from measured ones on average, and anion vacancies' 0.6 eV; formation energies were 0.5 eV off for Schottky and Frenkel pairs, nearly all in halides, and a like calculation of neutral oxygen vacancies was 0.8 eV off."}}, "run_times": {"this_property": ["Our DFT code, r²SCAN single point (10 atoms, 54 k-points): 6 s on 4 vCPUs (AMD EPYC).", "Our DFT code, HSE06 single point with band energies (10 atoms, 72 k-points, bands at 1 k-point): 47 s on 16 vCPUs (AMD EPYC).", "Our DFT code, r²SCAN single point with band energies (10 atoms, 98 k-points, bands at 4 k-points): 7 s on 4 vCPUs (AMD EPYC).", "Our DFT code, r²SCAN DFPT Γ-point phonons, permittivity and Born charges with their ground state (10 atoms, 72 k-points, 300-point k-mesh for the density and further k-points of its own for the field's response): 47 s on 16 vCPUs (AMD EPYC).", "pydefect, finite-size charge corrections, 20 runs: 2 to 3 s each on 4 vCPUs (Intel Xeon), summing to 41 s.", "Its runs, timed or not, include those on the perfect crystal, and any on an element, but not those behind its hull of competing phases."]}}